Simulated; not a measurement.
{"formula": "SrMgGe", "space_group": "P-62m", "property": "electric field gradients and quadrupole couplings", "method": {"name": "r²SCAN", "program": "dft", "known_error": "These runs use's own PAW data, which differ from the ground state's."}, "notes": ["The gradients are for atoms at rest. Vzz is the tensor's principal value of largest size. A coupling is the size of eQVzz/h, for the isotope's tabulated quadrupole moment Q (Stone, IAEA, INDC(NDS)-0833, 2021). A site's number counts its element's sites in the structure's order."], "caution": "Some of these results are doubtful; see the notes after them.", "values": {"sites": {"Sr": {"Vzz_1e21_V_per_m2": 5.41, "asymmetry": 0.16, "isotope": "87Sr", "quadrupole_coupling_size_MHz": 39.9, "highest_NQR_line_MHz": 6.63}, "Mg": {"Vzz_1e21_V_per_m2": -0.84, "asymmetry": 0.93, "Vzz_axis": "at right angles to c", "isotope": "25Mg", "quadrupole_coupling_size_MHz": 4.03, "highest_NQR_line_MHz": 1.08}, "Ge1": {"Vzz_1e21_V_per_m2": 6.12, "asymmetry": 0.0, "isotope": "73Ge", "quadrupole_coupling_size_MHz": 29.0, "highest_NQR_line_MHz": 4.83}, "Ge2": {"Vzz_1e21_V_per_m2": -10.2, "asymmetry": 0.0, "isotope": "73Ge", "quadrupole_coupling_size_MHz": 48.3, "highest_NQR_line_MHz": 8.05}}}, "structure": {"cell": {"a": 7.56, "c": 4.703}, "sites": [["Sr", "3f", 0.4224, 0, 0], ["Mg", "3g", 0.748, 0, 0.5], ["Ge", "1a", 0, 0, 0], ["Ge", "2d", "1/3", "2/3", 0.5]], "relaxed_in": "r²SCAN", "starting_structure": "a calculated one from the Alexandria database"}, "ground_state": {"method": "r²SCAN", "program": "dft", "energy_above_hull_meV_per_atom": 52, "magnetic_order": "none"}, "notes_on_the_results": {"notes": ["At Sr, Ge1 and Ge2, a coarser mesh of k-points may change the gradient by up to a quarter, or by 0.04 × 10²¹ V/m² where it is small.", "Where the asymmetry is near 1, Vzz's sign and axis say little.", "The remaining notes are on the crystal's structure and ground state.", "The crystal lies 52 meV per atom above another structure of this formula, one built by analogy with a form of BaMgGe, in space group P4/nmm.", "Another structure of this formula, one from the Materials Project in space group Pnma, lies 41 meV per atom below the crystal.", "The ground state's bands, in r²SCAN, touch or overlap only slightly, and that functional can close a real gap."]}, "run_times": {"this_property": ["r²SCAN single point with electric field gradients (9 atoms, 2,178 k-points): 82 s on 4 vCPUs (Intel Xeon).", "r²SCAN single point with electric field gradients on a coarser k-mesh as a check (9 atoms, 1,134 k-points): 32 s on 4 vCPUs (AMD EPYC).", "Together these used 7.6 vCPU-minutes."]}}